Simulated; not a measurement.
{"formula": "Li21Fe4O16", "space_group": "C2", "property": "electric field gradients and quadrupole couplings", "method": {"name": "r²SCAN+U (U = 2.5 eV on Fe)", "program": "dft", "known_error": "In our tests on 74 crystals, none a known magnet or with a U, 83 quadrupole couplings lay typically 10% from the measured ones, but small ones can be far off, and in four salts with nearly degenerate d orbitals Fe's Mössbauer splittings were mostly 1.6 to 3 times too large."}, "notes": ["The gradients are for atoms at rest. Vzz is the tensor's principal value of largest size. A coupling is the size of eQVzz/h, for the isotope's tabulated quadrupole moment Q (Stone, IAEA, INDC(NDS)-0833, 2021). A site's number counts its element's sites in the structure's order.", "The gradients are those of the magnetic state, whose order, uneven filling of the orbitals or slight distortion can give a site a gradient or an asymmetry that the structure's symmetry forbids. Where it makes a site's atoms differ, the largest is given. An NQR line leaves out the hyperfine field of that order, which would split it.", "The remaining notes are on the crystal's structure and ground state.", "In our tests on oxides, the gap in r²SCAN with a U missed measured ones by 0.5 eV on average, and was about as often too wide as too narrow.", "r²SCAN+U can choose the wrong magnetic order, or give one to a crystal that really has none."], "caution": "Some of these results are doubtful; see the notes after them.", "structure": {"cell": {"a": 8.963, "b": 9.33, "c": 9.278, "beta": 90.36}, "sites": [["Li", "2a", 0, 0, 0], ["Li", "2a", 0, 0.4521, 0], ["Li", "2b", 0, 0.0074, 0.5], ["Li", "4c", 0.0044, 0.508, 0.7393], ["Li", "4c", 0.2045, 0.7347, 0.746], ["Li", "4c", 0.2049, 0.7417, 0.2351], ["Li", "4c", 0.212, 0.2392, 0.5102], ["Li", "4c", 0.2147, 0.2367, 0.0082], ["Li", "4c", 0.2223, 0.4867, 0.5262], ["Li", "4c", 0.2232, 0.9849, 0.2207], ["Li", "4c", 0.2246, 0.9887, 0.7232], ["Li", "4c", 0.2467, 0.4877, 0.0293], ["Fe", "2a", 0, 0.7289, 0], ["Fe", "2b", 0, 0.7314, 0.5], ["Fe", "4c", 0.0005, 0.2291, 0.7475], ["O", "4c", 0.1298, 0.1159, 0.8621], ["O", "4c", 0.1276, 0.3622, 0.153], ["O", "4c", 0.1304, 0.6171, 0.3853], ["O", "4c", 0.1341, 0.1171, 0.365], ["O", "4c", 0.1357, 0.5965, 0.8901], ["O", "4c", 0.1364, 0.3567, 0.6594], ["O", "4c", 0.1383, 0.8586, 0.5889], ["O", "4c", 0.1455, 0.8632, 0.0822]], "relaxed_in": "r²SCAN+U (U = 2.5 eV on Fe)", "starting_structure": "a calculated one from the Materials Project"}, "values": {"sites": {"Li1": {"Vzz_1e21_V_per_m2": 0.024, "asymmetry": 0.46, "Vzz_axis": "along a", "isotope": "7Li", "quadrupole_coupling_size_MHz": 0.024, "highest_NQR_line_MHz": 0.012}, "Li2": {"Vzz_1e21_V_per_m2": -0.111, "asymmetry": 0.63, "Vzz_axis": "at 32° to its shortest bond (to O)", "isotope": "7Li", "quadrupole_coupling_size_MHz": 0.107, "highest_NQR_line_MHz": 0.057}, "Li3": {"Vzz_1e21_V_per_m2": -0.111, "asymmetry": 0.81, "Vzz_axis": "at 31° to its shortest bond (to O)", "isotope": "7Li", "quadrupole_coupling_size_MHz": 0.107, "highest_NQR_line_MHz": 0.059}, "Li4": {"Vzz_1e21_V_per_m2": 0.178, "asymmetry": 0.77, "Vzz_axis": "at 80° to its shortest bond (to O)", "isotope": "7Li", "quadrupole_coupling_size_MHz": 0.172, "highest_NQR_line_MHz": 0.094}, "Li5": {"Vzz_1e21_V_per_m2": -0.28, "asymmetry": 0.41, "Vzz_axis": "towards a neighbouring O", "isotope": "7Li", "quadrupole_coupling_size_MHz": 0.266, "highest_NQR_line_MHz": 0.137}, "Li6": {"Vzz_1e21_V_per_m2": -0.28, "asymmetry": 0.52, "Vzz_axis": "at 14° to its shortest bond (to O)", "isotope": "7Li", "quadrupole_coupling_size_MHz": 0.267, "highest_NQR_line_MHz": 0.139}, "Li7": {"Vzz_1e21_V_per_m2": -0.22, "asymmetry": 0.41, "Vzz_axis": "at 19° to its shortest bond (to O)", "isotope": "7Li", "quadrupole_coupling_size_MHz": 0.214, "highest_NQR_line_MHz": 0.11}, "Li8": {"Vzz_1e21_V_per_m2": -0.133, "asymmetry": 0.99, "isotope": "7Li", "quadrupole_coupling_size_MHz": 0.128, "highest_NQR_line_MHz": 0.074}, "Li9": {"Vzz_1e21_V_per_m2": -0.144, "asymmetry": 0.93, "Vzz_axis": "at 27° to its shortest bond (to O)", "isotope": "7Li", "quadrupole_coupling_size_MHz": 0.139, "highest_NQR_line_MHz": 0.079}, "Li10": {"Vzz_1e21_V_per_m2": 0.167, "asymmetry": 0.91, "Vzz_axis": "at 84° to its shortest bond (to O)", "isotope": "7Li", "quadrupole_coupling_size_MHz": 0.161, "highest_NQR_line_MHz": 0.091}, "Li11": {"Vzz_1e21_V_per_m2": 0.174, "asymmetry": 0.84, "Vzz_axis": "at 81° to its shortest bond (to O)", "isotope": "7Li", "quadrupole_coupling_size_MHz": 0.168, "highest_NQR_line_MHz": 0.093}, "Li12": {"Vzz_1e21_V_per_m2": 0.145, "asymmetry": 0.9, "Vzz_axis": "at 74° to its shortest bond (to O)", "isotope": "7Li", "quadrupole_coupling_size_MHz": 0.141, "highest_NQR_line_MHz": 0.079}, "Fe1": {"Vzz_1e21_V_per_m2": -12.1, "asymmetry": 0.68}, "Fe2": {"Vzz_1e21_V_per_m2": 5.73, "asymmetry": 0.51}, "Fe3": {"Vzz_1e21_V_per_m2": 5.73, "asymmetry": 0.5}, "O1": {"Vzz_1e21_V_per_m2": 2.64, "asymmetry": 0.75, "isotope": "17O", "quadrupole_coupling_size_MHz": 1.63, "highest_NQR_line_MHz": 0.451}, "O2": {"Vzz_1e21_V_per_m2": 2.73, "asymmetry": 0.35, "isotope": "17O", "quadrupole_coupling_size_MHz": 1.69, "highest_NQR_line_MHz": 0.496}, "O3": {"Vzz_1e21_V_per_m2": 3.3, "asymmetry": 0.49, "isotope": "17O", "quadrupole_coupling_size_MHz": 2.05, "highest_NQR_line_MHz": 0.588}, "O4": {"Vzz_1e21_V_per_m2": 3.1, "asymmetry": 0.75, "isotope": "17O", "quadrupole_coupling_size_MHz": 1.92, "highest_NQR_line_MHz": 0.529}, "O5": {"Vzz_1e21_V_per_m2": 1.69, "asymmetry": 0.7, "isotope": "17O", "quadrupole_coupling_size_MHz": 1.04, "highest_NQR_line_MHz": 0.29}, "O6": {"Vzz_1e21_V_per_m2": 3.37, "asymmetry": 0.13, "isotope": "17O", "quadrupole_coupling_size_MHz": 2.09, "highest_NQR_line_MHz": 0.624}, "O7": {"Vzz_1e21_V_per_m2": 3.23, "asymmetry": 0.31, "isotope": "17O", "quadrupole_coupling_size_MHz": 2.0, "highest_NQR_line_MHz": 0.589}, "O8": {"Vzz_1e21_V_per_m2": 2.1, "asymmetry": 0.54, "isotope": "17O", "quadrupole_coupling_size_MHz": 1.3, "highest_NQR_line_MHz": 0.371}}}, "ground_state": {"method": "r²SCAN+U", "program": "dft", "energy_above_hull_meV_per_atom": 30, "magnetic_order": "ferromagnetic", "kind_of_order_is_decided_in_this_method": false}, "notes_on_the_results": {"notes": ["Where the asymmetry is near 1, Vzz's sign and axis say little.", "The remaining notes are on the crystal's structure and ground state.", "The lowest calculated mixture of competing phases rests on the fitted energy of Fe, with which that metal's compounds are usually off by 0.1 eV for each of its atoms, and seldom by over 0.3. Alloys and other metal-rich compounds of Fe are left out in r²SCAN+U, and one of them might lower the mixture.", "The magnetic order is undecided, since the lowest states are too close to rank with confidence.", "The electrons with a U may settle in several states, and this is the lowest that a search found in this cell."]}, "run_times": {"this_property": ["r²SCAN+U single point with electric field gradients (41 atoms, 96 k-points, spin-polarised): 96 s on 16 vCPUs (Intel Xeon)."]}}